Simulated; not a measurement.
{"material": "IrSi on AlN(0001)", "family": "contacts to nitride semiconductors", "design": {"semiconductor": "AlN", "face": "(0001)", "contact": "IrSi"}, "name": "IrSi on AlN(0001)", "semiconductor": "AlN", "semiconductor_face": "(0001)", "contact": "IrSi", "contact_structure": "MnP type", "contact_space_group": "Pnma", "spin": "none, so any magnetic order is left out", "terminating_element": null, "segregated_element": null, "method": "Periodic cells of alternating semiconductor and contact, each with two interfaces and its own orientation of the contact, which takes the strain. The learned potential PET-MAD chose each cell's endings and arrangement. Our DFT code then relaxed all but the semiconductor's middle in r²SCAN (PAW, 480 eV). A barrier joins r²SCAN's Fermi level to the bulk's HSE06 band edges through the electrostatic potential in that middle, with spin–orbit coupling in the valence edge. It is the named face's, and the interface energy is the mean of that face's and the opposite one's. The interface energy is against the bulk semiconductor and the strained contact, whose strain energy is the learned potential's, at the chemical potentials given, which are in the middle of any range that is left free, and against the pure element for any added atoms. That with no reservoir has each cell at the potentials that favour it least, of those that the two crystals allow. A relaxation has settled once its forces are under 0.12 eV/Å and the next step promises under 0.03 eV, or once they are under 0.35 eV/Å and two steps have gained under 0.03 eV.", "check_against_measurements": {"summary": "This method failed its comparison with measurements on such contacts. Against published electron barriers of 13 contacts on GaN and AlN, it was 1.16 eV off (root mean square), though studies of n-type and p-type layers differ by more than that among themselves. Within one study, the difference between two contacts was 1.00 eV off, which is worse than the 0.42 eV of predicting none. AlGaN₂, BN, most compounds and interface energies are unchecked. That comparison came before the search was made to favour stoichiometric faces, and a rerun of most of its cases was still worse than predicting none. The calculated gaps of GaN and AlN are 3.15 and 5.61 eV, against a measured 3.43 (Liu et al., MRS Proceedings) and 6.02 (Physical Review B 82, 075208, 2010). So these values are this method's, and aren't known to be a real contact's.", "properties": {}}, "notes": ["with one cell, the barrier is that of the arrangement found, and another search could give a different one", "on this polar face the barrier is rough, as the potential's slope in the semiconductor's middle is followed in a straight line to the face", "every interface is clean and at 0 K; the search lets the outer 3 to 4 Å of each crystal mix, which for a reactive metal can take up most or all of the contact, as that may be only 11 Å thick", "the search is short and can miss the lowest arrangement, and the barriers have no image lowering or band bending", "the k-mesh is shifted to leave out the zone's centre, so states at a band's very edge aren't sampled; a negative barrier means that the Fermi level lies in the band, and its size is rough", "VASP supplied the band edges' small steps from the k-mesh to the true extrema, and the spin–orbit shift", "in choosing the cells, any more or less N than a stoichiometric face has was priced at whichever end of the semiconductor's range of chemical potentials favours it least", "the search could add or remove outer atoms, so the element that meets the contact needn't be the one that usually ends this face"], "caution": "Some of these results are doubtful; see the notes after them.", "electron_barrier_eV": 3.35, "hole_barrier_eV": 2.25, "hse06_band_gap_eV": 5.61, "interface_energy_J_per_m2": 1.96, "interface_energy_with_no_reservoir_J_per_m2": 1.96, "values_are": "means over the cells", "cells_without_a_result": 0, "barrier_standard_error_eV": 0.27, "barrier_standard_error_is": "from the 0.27 eV by which such a contact's cells usually scatter", "chemical_potentials_against_the_elements_eV": {"Al": -1.63, "N": -1.63, "Ir": -0.73, "Si": -0.73}, "cells": [{"contact_face": "(010)", "contact_strains_percent": [-0.9, -2.9], "area_angstrom2": 33.4, "formula": "Al36Ir16N36Si16", "electron_barrier_eV": 3.35, "hole_barrier_eV": 2.25, "interface_energy_J_per_m2": 1.96, "rough_electron_barrier_at_the_opposite_face_eV": 2.29, "k_mesh": [6, 4, 1], "largest_force_eV_per_angstrom": 0.027, "relaxation_settled": true, "thickest_mixed_layer_angstrom": 0.0, "contact_atoms": 32, "contact_atoms_over_3.6_angstrom_from_the_semiconductors": 22, "structure_from_the_learned_potential": {"lattice_angstrom": [[0.0, 5.38, 0.0], [-6.212, 0.0, 0.0], [1.589, 0.642, 36.485]], "species": ["Si", "Si", "Ir", "Ir", "Ir", "Ir", "Si", "Si", "N", "N", "N", "N", "Al", "Al", "Al", "Al", "N", "N", "N", "N", "Al", "Al", "Al", "Al", "N", "N", "N", "N", "Al", "Al", "Al", "Al", "N", "N", "N", "N", "Al", "Al", "Al", "Al", "N", "N", "N", "N", "Al", "Al", "Al", "Al", "N", "N", "N", "N", "Al", "Al", "Al", "Al", "N", "N", "N", "N", "Al", "Al", "Al", "Al", "N", "N", "N", "N", "Al", "Al", "Al", "Al", "N", "N", "N", "N", "Al", "Al", "Al", "Al", "Si", "Si", "Ir", "Ir", "Ir", "Ir", "Si", "Si", "Ir", "Si", "Ir", "Si", "Si", "Ir", "Si", "Ir", "Ir", "Si", "Ir", "Si", "Si", "Ir", "Si", "Ir"], "cartesian_positions_angstrom": [[-0.414, 4.239, -13.734], [-4.248, 1.547, -13.733], [-2.543, 3.328, -13.653], [-2.12, 0.639, -13.65], [-5.064, 3.157, -12.297], [-5.808, 0.467, -12.298], [-1.136, 2.365, -12.03], [-3.526, 5.055, -12.028], [-1.545, 2.647, -10.312], [-3.114, 5.337, -10.312], [-4.681, 2.72, -10.196], [-6.189, 0.029, -10.193], [-3.134, 1.79, -9.718], [-1.525, 4.479, -9.719], [-6.183, 1.786, -9.611], [-4.687, 4.476, -9.609], [-3.103, 1.784, -7.817], [-1.555, 4.474, -7.817], [-0.004, 1.798, -7.74], [-4.654, 4.488, -7.739], [-1.561, 2.69, -7.172], [-3.097, 0.0, -7.172], [-4.652, 2.686, -7.162], [-0.007, 5.376, -7.163], [-3.099, 5.382, -5.281], [-4.653, 2.685, -5.274], [-0.006, -0.005, -5.274], [-1.56, 2.692, -5.281], [-4.657, 4.483, -4.678], [-0.002, 1.793, -4.678], [-1.554, 4.482, -4.669], [-3.105, 1.792, -4.669], [-4.659, 4.483, -2.781], [0.0, 1.793, -2.781], [-1.553, 4.483, -2.781], [-3.106, 1.793, -2.781], [-3.106, 5.38, -2.193], [-4.659, 2.69, -2.193], [0.0, 0.0, -2.193], [-1.553, 2.69, -2.193], [-3.106, 5.38, -0.294], [-4.659, 2.69, -0.294], [0.0, 0.0, -0.294], [-1.553, 2.69, -0.294], [-4.659, 4.483, 0.294], [0.0, 1.793, 0.294], [-1.553, 4.483, 0.294], [-3.106, 1.793, 0.294], [-4.659, 4.483, 2.193], [0.0, 1.793, 2.193], [-1.553, 4.483, 2.193], [-3.106, 1.793, 2.193], [-3.106, 5.38, 2.781], [-4.659, 2.69, 2.781], [0.0, 0.0, 2.781], [-1.553, 2.69, 2.781], [-3.109, 5.381, 4.684], [-4.656, 2.692, 4.684], [0.005, -0.002, 4.686], [-1.558, 2.687, 4.685], [-4.655, 4.481, 5.277], [0.002, 1.796, 5.259], [-1.555, 4.484, 5.259], [-3.11, 1.791, 5.277], [-1.554, 4.488, 7.156], [0.001, 1.797, 7.156], [-3.114, 1.79, 7.193], [-4.65, 4.48, 7.194], [-0.006, 0.008, 7.735], [-1.547, 2.698, 7.736], [-3.09, 5.374, 7.771], [-4.674, 2.684, 7.77], [-0.003, 0.014, 9.62], [-1.551, 2.702, 9.62], [-4.694, 2.68, 9.709], [-3.07, 5.369, 9.711], [-4.672, 4.503, 10.21], [-3.097, 1.814, 10.217], [-0.057, 1.777, 10.311], [-1.495, 4.465, 10.311], [-2.654, 2.205, 12.646], [-5.057, 4.899, 12.66], [-1.085, 4.044, 12.851], [-0.41, 1.356, 12.852], [-3.612, 3.917, 14.318], [-4.089, 1.228, 14.321], [-5.803, 2.96, 14.365], [-1.898, 0.271, 14.366], [-0.467, 1.24, 16.047], [-4.944, 4.921, 16.05], [-1.019, 3.93, 16.047], [-2.754, 2.232, 16.049], [-5.828, 2.954, 17.726], [-3.59, 3.94, 17.792], [-1.868, 0.265, 17.728], [-4.105, 1.25, 17.792], [-0.485, 1.233, 19.415], [-4.974, 4.907, 19.462], [-0.997, 3.922, 19.417], [-2.722, 2.216, 19.461], [-5.84, 2.942, 21.105], [-3.53, 3.906, 21.182], [-1.853, 0.254, 21.106], [-4.163, 1.216, 21.183]]}, "structure_relaxed_in_r2scan": {"lattice_angstrom": [[0.0, 5.38, 0.0], [-6.212, 0.0, 0.0], [1.573, 0.642, 36.365]], "species": ["Si", "Si", "Ir", "Ir", "Ir", "Ir", "Si", "Si", "N", "N", "N", "N", "Al", "Al", "Al", "Al", "N", "N", "N", "N", "Al", "Al", "Al", "Al", "N", "N", "N", "N", "Al", "Al", "Al", "Al", "N", "N", "N", "N", "Al", "Al", "Al", "Al", "N", "N", "N", "N", "Al", "Al", "Al", "Al", "N", "N", "N", "N", "Al", "Al", "Al", "Al", "N", "N", "N", "N", "Al", "Al", "Al", "Al", "N", "N", "N", "N", "Al", "Al", "Al", "Al", "N", "N", "N", "N", "Al", "Al", "Al", "Al", "Si", "Si", "Ir", "Ir", "Ir", "Ir", "Si", "Si", "Ir", "Si", "Ir", "Si", "Si", "Ir", "Si", "Ir", "Ir", "Si", "Ir", "Si", "Si", "Ir", "Si", "Ir"], "cartesian_positions_angstrom": [[-0.419, 4.242, -13.716], [-4.24, 1.552, -13.716], [-2.589, 3.365, -13.646], [-2.07, 0.675, -13.645], [-5.059, 3.159, -12.248], [-5.812, 0.469, -12.248], [-1.152, 2.382, -12.04], [-3.507, 5.072, -12.04], [-1.55, 2.647, -10.303], [-3.11, 5.337, -10.303], [-4.686, 2.722, -10.158], [-6.186, 0.032, -10.158], [-3.135, 1.789, -9.722], [-1.524, 4.478, -9.722], [-6.193, 1.792, -9.609], [-4.679, 4.481, -9.609], [-3.104, 1.783, -7.806], [-1.556, 4.472, -7.806], [-0.01, 1.8, -7.725], [-4.65, 4.49, -7.725], [-1.565, 2.691, -7.171], [-3.095, 0.002, -7.171], [-4.652, 2.687, -7.169], [-0.007, 5.377, -7.169], [-3.099, 5.384, -5.275], [-4.654, 2.686, -5.272], [-0.005, -0.004, -5.272], [-1.56, 2.694, -5.275], [-4.657, 4.483, -4.683], [-0.002, 1.793, -4.683], [-1.554, 4.483, -4.672], [-3.106, 1.793, -4.672], [-4.659, 4.483, -2.781], [0.0, 1.793, -2.781], [-1.553, 4.483, -2.781], [-3.106, 1.793, -2.781], [-3.106, 5.38, -2.193], [-4.659, 2.69, -2.193], [0.0, 0.0, -2.193], [-1.553, 2.69, -2.193], [-3.106, 5.38, -0.294], [-4.659, 2.69, -0.294], [0.0, 0.0, -0.294], [-1.553, 2.69, -0.294], [-4.659, 4.483, 0.294], [0.0, 1.793, 0.294], [-1.553, 4.483, 0.294], [-3.106, 1.793, 0.294], [-4.659, 4.483, 2.193], [0.0, 1.793, 2.193], [-1.553, 4.483, 2.193], [-3.106, 1.793, 2.193], [-3.106, 5.38, 2.781], [-4.659, 2.69, 2.781], [0.0, 0.0, 2.781], [-1.553, 2.69, 2.781], [-3.106, 5.381, 4.678], [-4.655, 2.691, 4.678], [0.006, -0.003, 4.678], [-1.556, 2.687, 4.678], [-4.653, 4.48, 5.282], [0.003, 1.794, 5.265], [-1.553, 4.484, 5.266], [-3.109, 1.79, 5.282], [-1.55, 4.485, 7.154], [0.002, 1.795, 7.154], [-3.113, 1.785, 7.188], [-4.646, 4.475, 7.188], [-0.0, 0.006, 7.749], [-1.546, 2.695, 7.749], [-3.086, 5.369, 7.786], [-4.672, 2.68, 7.786], [0.008, 0.01, 9.622], [-1.553, 2.699, 9.622], [-4.692, 2.678, 9.712], [-3.065, 5.367, 9.712], [-4.661, 4.497, 10.23], [-3.096, 1.808, 10.23], [-0.06, 1.773, 10.329], [-1.484, 4.462, 10.328], [-2.666, 2.196, 12.669], [-5.066, 4.889, 12.675], [-1.123, 4.067, 12.85], [-0.397, 1.379, 12.853], [-3.596, 3.906, 14.319], [-4.131, 1.217, 14.321], [-5.818, 2.993, 14.385], [-1.91, 0.303, 14.386], [-0.464, 1.253, 16.04], [-4.986, 4.921, 16.038], [-1.05, 3.943, 16.04], [-2.74, 2.232, 16.038], [-5.836, 2.985, 17.703], [-3.579, 3.956, 17.713], [-1.889, 0.296, 17.704], [-4.145, 1.266, 17.714], [-0.471, 1.249, 19.398], [-4.984, 4.902, 19.388], [-1.041, 3.939, 19.397], [-2.739, 2.212, 19.388], [-5.82, 2.97, 21.012], [-3.543, 3.911, 21.118], [-1.904, 0.28, 21.012], [-4.18, 1.221, 21.117]]}}], "notes_on_the_results": {"notes": ["the learned potential has this contact's own cell up to 5% from r²SCAN's, so its choice of cells, and the strain energy that the interface energy rests on, are less sure"]}, "run_times": ["structure search with the learned potential PET-MAD, 2 runs (104 to 110 atoms): 385 to 621 s each on 16 vCPUs (AMD EPYC, Intel Xeon).", "r²SCAN relaxation in our DFT code (104 atoms): 74 s on 16 vCPUs (AMD EPYC).", "r²SCAN single point in our DFT code (104 atoms): 177 s on 16 vCPUs (AMD EPYC)."]}